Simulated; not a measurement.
{"formula": "Sc2MgPd2Zn2", "space_group": "C2/m", "property": "plasma frequency and Fermi velocity", "method": {"name": "r²SCAN", "program": "The DFT code and BoltzTraP2 26.3.1", "known_error": "In our tests on 28 metals, its plasma frequencies missed the measured ones by 13% in the median and were mostly too high, most of all in the magnets Fe and FeSn, at 1.7 and 2.6 times the measured."}, "notes": ["BoltzTraP2 interpolated the bands from 1326 irreducible k-points. The sums over the Fermi surface are at 300 K, without spin–orbit coupling. The plasma frequency is Drude's, unscreened. All electrons are taken to have one mean free path λ, which isn't calculated. Correlations that make electrons heavier are left out."], "values": {"plasma_frequency_eV": 4.25, "rms_fermi_velocity_1e5_m_per_s": 4.7, "resistivity_times_mean_free_path_1e-16_ohm_m2": 13.7, "lowest_plasma_frequency_eV": 3.58, "highest_plasma_frequency_eV": 4.79, "resistivity_times_mean_free_path_along_best_axis_1e-16_ohm_m2": 11.2, "resistivity_times_mean_free_path_along_worst_axis_1e-16_ohm_m2": 18.9}, "structure": {"cell": {"a": 9.1, "b": 4.292, "c": 6.604, "beta": 108.95}, "sites": [["Sc", "4i", 0.3613, 0, 0.2416], ["Mg", "2a", 0, 0, 0], ["Pd", "4i", 0.3487, 0, 0.7991], ["Zn", "4i", 0.1219, 0, 0.442]], "relaxed_in": "r²SCAN", "starting_structure": "a calculated one from the Alexandria database"}, "ground_state": {"method": "r²SCAN", "program": "dft", "energy_above_hull_meV_per_atom": 39, "magnetic_order": "none"}, "notes_on_the_results": {"notes": ["The plasma frequency is 4.79 eV along b, 4.30 at 21° from [101] and 3.58 at 2° from [10−1], with a root mean square of 4.25. On their own k-mesh, these sums have 0.55 states per eV and atom at the Fermi level.", "The resistivity times λ is 11.2 × 10⁻¹⁶ Ω m² along b, 13.0 at 19° from [101] and 18.9 along [10−1], with a harmonic mean of 13.7."]}, "run_times": {"this_property": ["r²SCAN single point with band energies, 5 runs (7 atoms, 400 k-points): from 10 s (bands at 184 k-points) to 19 s (bands at 1,326 k-points) on 16 vCPUs (AMD EPYC), summing to 67 s.", "BoltzTraP2, band interpolation and Boltzmann transport, 3 runs (7 atoms, 5 bands): from 7 s (184 irreducible k-points) to 17 s (1,326 irreducible k-points) on 4 vCPUs (AMD EPYC), summing to 31 s.", "Together these used 20 vCPU-minutes."]}}